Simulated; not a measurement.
{"formula": "ZnInGaO4", "crystal": "ordered InGaZnO4", "space_group": "R3m", "property": "how much a point defect lowers the lattice thermal conductivity", "of": {"defect": "Si between the atoms", "charge": 4, "unpaired_electrons": 0, "masses_amu": {"Si": 28.1}, "1e20_per_cm3_as_percent_of_the_atoms": 0.12}, "series": ["Defects between the atoms in ordered InGaZnO4, at a charge of +4, as scatterers of heat", "Si between the atoms in ordered InGaZnO4, at each charge, as a scatterer of heat", "Si between the atoms in different crystals, at a charge of +4, as a scatterer of heat"], "method": {"programs": "VASP 6.6.1 for the forces, phono3py 4.13 for three-phonon scattering and the Boltzmann equation, FourPhonon 1.3 for four-phonon scattering, and our own scripts for the sum over the three lowest branches, isotope scattering (by Tamura's formula), relaxations, force constants and T-matrix", "steps": ["The defect's spin and starting structure were taken from a separate search of ours in VASP, among several structures.", "It was relaxed in r²SCAN in supercells of 63 and 175 sites, and from r²SCAN's structure in HSE06 and in PBEsol in 63, each at that method's own lattice constants, in a uniform background charge. Its distances and stretching constants are given for the large supercell in r²SCAN, and for the small one in the other two.", "In each of those, force constants were calculated for the guest and its first neighbours, and for any far-moved or spin-bearing atoms and their neighbours, by moves of ±0.02 Å, with symmetry used for equivalent atoms. HSE06 and PBEsol take the change from the small supercell to the large one from r²SCAN. Further out, to about 9 Å, the change in the force constants comes from the defect's strain and the pure crystal's third-order constants.", "Each phonon's rate of scattering is the T-matrix's, which holds to all orders for one defect in an endless crystal (after Mingo and others, 2010). It's averaged over the defect's orientations, multiplied by the concentration, and added to the phonon's other rates. A rate that is given for a frequency is a weighted mean over the phonons within about 12% of it, each scaled to it as the fourth power (or within about 20% and as the square, for the pure crystal's). So near a sharp resonance it can be far from the rate at that very frequency. Mass and bonds interfere, so their separate parts don't add up to the whole. A resonance here is a frequency at which one scattering channel's phase shift rises through an odd multiple of π/2, where that channel scatters as strongly as it can. It may be sharp or very broad, and is counted only if the shift goes on by at least 0.1π before it falls back. The shifts are found with the crystal's spectrum smoothed over about 0.2% of its highest frequency, so a resonance that needs a sharper feature of that spectrum, such as a flat band's edge, isn't counted. In 200 tests on coarser grids of frequencies and wavevectors, 96% gave the same result within 3%. In the others the lowest resonance moved by up to 60%, or was found on only one grid.", "The pure crystal was relaxed in each method, at 0 K and with no thermal expansion. HSE06's was relaxed in r²SCAN with the hybrid's change in the forces and stress added, as found in a supercell of 63 atoms.", "Its harmonic force constants come from moving each atom by ±0.02 Å, in r²SCAN in a supercell of 224 atoms. HSE06's and PBEsol's are those, plus the method's own difference from r²SCAN in 63 atoms. Each supercell has one k-point, away from Γ, and a cutoff of 420 eV. The dipoles' long-range part has VASP's Born charges in PBEsol, and the electronic permittivity in r²SCAN from our DFT code. It's multiplied by 1.07 in HSE06 and 0.89 in PBEsol, as fitted to their distant force constants.", "Its third- and fourth-order constants were fitted to the forces in small, randomly shaken supercells, in r²SCAN and in PBEsol. HSE06 has no fit of its own. It takes r²SCAN's, with the third order multiplied by 0.97, the ratio of the two methods' cubic forces in one shaken supercell.", "The conductivity is the lattice's alone, with three-phonon, four-phonon and natural isotope scattering, and is a mean over directions unless one is named. Relaxation times were summed over a mesh of 4,761 wavevectors, except in the three lowest branches, which our own script summed over 6,000 distinct ones that crowd towards Γ. There the three- and four-phonon rates are interpolated, with the three-phonon ones near Γ calculated on meshes two and four times as fine. For longer waves than were calculated, both are taken to fall as the square of the frequency. What the full solution of the Boltzmann equation adds to the relaxation times' result was taken from a mesh of 729 wavevectors, and the tunnelling between branches was added."], "known_error": "This method missed our pass mark against measurements at 300 K. For 11 impurities that give few free carriers, r²SCAN's added thermal resistivity is typically off by a factor of 1.6, either way, where the mark was 1.5. The worst three are off by 2.5 to 3, and the conductivity itself typically by 22%. Of 21 pairs of their samples that differ clearly, 15 are in the right order. A twelfth impurity gave no result. No oxide or interstitial is in that check. It's much worse for dopants that give free carriers. For five in Si, 3C-SiC and GaN, the measured added resistivity is typically four times r²SCAN's, and can be far more, probably because the carriers' own scattering is left out. So these values aren't those of a crystal with that many free carriers. The change in the force constants is cut off beyond the nearest atoms, in every method alike. Against r²SCAN's own forces for a frozen sound wave, on ten dopants, that put the bonds' part of the scattering off by about 10% in the middle of the acoustic band, and by a typical factor of 1.5 (2.7 at worst) at the lowest frequencies tested, either way. Against published calculations of 12 defects, r²SCAN's added resistivity is within 40% for nine. For three shallow dopants it's about two to four times smaller than theirs, which we haven't explained."}, "results": {"r²SCAN": {"mean_conductivity_at_300_K_without_free_carriers_W_per_m_K": {"pure": 24.6, "1e17 per cm³": 24.5, "1e18 per cm³": 23.8, "1e19 per cm³": 19.9, "1e20 per cm³": 11.2, "1e21 per cm³": 4.42}, "defects_per_cm3_that_lower_it_by": {"a tenth": 3.7e+18, "half": 7.7e+19}, "with_1e20_defects_per_cm3": {"fall_at_300_K_percent": 54, "added_thermal_resistivity_at_300_K_m_K_per_kW": 48, "conductivity_at_300_K_with_part_of_the_scattering_W_per_m_K": {"the change of the bonds alone, as if the guest had no mass": 11.2}, "other_conductivities_W_per_m_K": {"across c, at 300 K": {"pure": 27.8, "with_defects": 12.5}, "along c, at 300 K": {"pure": 18.2, "with_defects": 8.69}, "at 200 K": {"pure": 43.5, "with_defects": 15.3}, "at 400 K": {"pure": 17.2, "with_defects": 9.08}, "at 600 K": {"pure": 10.6, "with_defects": 6.58}, "with boundaries that limit free paths to 20 nm, at 300 K": {"pure": 5.76, "with_defects": 3.85}, "with boundaries that limit free paths to 100 nm, at 300 K": {"pure": 10.4, "with_defects": 5.34}, "with boundaries that limit free paths to 1000 nm, at 300 K": {"pure": 17.0, "with_defects": 6.93}}, "below_which_half_of_the_heat_is_carried_by_relaxation_times_at_300_K": {"frequency_THz": {"pure": 1.7}, "free_path_nm": {"pure": 180}}, "mean_scattering_rates_of_phonons_at_300_K_per_ns": {"0.5 THz": {"in_the_pure_crystal": 1.8}, "1 THz": {"in_the_pure_crystal": 8.0}, "1.5 THz": {"in_the_pure_crystal": 21}, "2 THz": {"in_the_pure_crystal": 37}, "4 THz": {"in_the_pure_crystal": 170}}}, "lowest_resonance": {"frequency_THz": 0.97}, "the_guest's_neighbours": [{"to": "1 O", "distance_Å": 1.65, "stretching_constant_eV_per_Å2": 20.1}, {"to": "2 O", "distance_Å": 1.66, "stretching_constant_eV_per_Å2": 18.6}, {"to": "1 O", "distance_Å": 1.67, "stretching_constant_eV_per_Å2": 16.9}], "principal_stiffnesses_against_moving_that_atom_alone_eV_per_Å2": {"Si": [34.5, 40.3, 41.8]}}, "HSE06": {"no_result": "In r²SCAN the defect relaxed to different structures in the two supercells, with an atom 1.71 Å apart, so the small supercell's force constants in HSE06 can't be corrected for its size."}, "PBEsol": {"no_result": "In r²SCAN the defect relaxed to different structures in the two supercells, with an atom 1.71 Å apart, so the small supercell's force constants in PBEsol can't be corrected for its size."}}, "structure": {"host": {"cell_in_Å": {"r²SCAN": {"a": 3.317, "c": 25.809}, "HSE06": {"a": 3.313, "c": 25.837}, "PBEsol": {"a": 3.317, "c": 25.791}}, "sites_in_r²SCAN": [["Zn", "3a", 0.0, 0.0, -0.0004], ["In", "3a", 0.0, 0.0, 0.2153], ["Ga", "3a", 0.0, 0.0, 0.4313], ["O", "3a", 0.0, 0.0, 0.0973], ["O", "3a", 0.0, 0.0, 0.3548], ["O", "3a", 0.0, 0.0, 0.507], ["O", "3a", 0.0, 0.0, 0.9232]], "starting_structure": "a calculated one from the Materials Project"}, "the_guest's_place_in_r²SCAN_as_fractions_of_the_cell": [0.005, 0.997, 0.995], "nearby_atoms_in_r²SCAN_in_Å_from_the_guest_with_x_along_a_and_y_in_the_plane_of_a_and_b": [["Si", 0.0, 0.0, 0.0], ["O", 1.37, -0.79, 0.48], ["O", 0.02, 1.59, 0.49], ["O", -1.37, -0.81, 0.49], ["O", -0.03, 0.02, -1.67], ["O", -0.01, 0.0, 2.71], ["Zn", 3.27, 0.03, 0.09], ["Zn", 1.61, -2.85, 0.09], ["Zn", -3.26, -0.19, 0.31], ["Zn", -1.47, 2.92, 0.31], ["Zn", -1.64, -2.91, 0.12], ["Zn", 1.7, 2.88, 0.11], ["Ga", 1.62, -0.94, 2.85], ["Ga", 0.0, 1.88, 2.89], ["Ga", -1.63, -0.94, 2.89], ["In", 0.0, 1.95, -2.9], ["In", -1.69, -0.98, -2.9]]}, "notes": {"on all the methods": ["These values are for this defect alone, spread at random, with no clusters or precipitates. The higher concentrations may be far more than the crystal can dissolve.", "A charged defect comes with free carriers or with other defects that balance its charge, and their own scattering is left out, as is any heat that carriers conduct. For a shallow dopant, the free carriers can scatter more than the dopant does.", "The charge's pull on the ions is included only within the supercell. In 16 tests in r²SCAN, carrying it on to 11 Å by Coulomb's law typically raised the added resistivity by about 10% (from −4 to +21%), so it's probably a little low here, unless other charges screen that pull. The rates at the lowest frequencies typically rose by half, and at most nearly threefold, while some others fell. In 56 more tests it moved the lowest resonance by over 10% in about a tenth, and at most by a factor of two.", "In r²SCAN the defect has less symmetry in the small supercell than in the large one. So where HSE06 and PBEsol split neighbours or stiffnesses that are alike in r²SCAN, that's probably their small supercell's doing.", "Spin–orbit coupling is left out.", "In r²SCAN, the added resistivity at 1e20 per cm³ changes by 0.33% without the finest mesh of wavevectors, by relaxation times.", "The real material's atoms are disordered, which scatters phonons strongly. This ordered model conducts much better, so a defect lowers its conductivity by a larger share.", "The pure crystal's own force constants and scattering rates were calculated once beforehand, in 1,491 core-hours, which the runs below leave out.", "VASP prints its BRMIX warning once in a charged cell's first, rough run, since that starts from neutral atoms' density. That one is harmless."], "on r²SCAN": ["Harmonic force constants describe that poorly, so these values are rough.", "So only the large supercell's force constants are used."]}, "run_times": ["r²SCAN relaxation in VASP, 2 runs (64 atoms): 308 to 1,541 s each on 16 vCPUs (AMD EPYC, Intel Xeon).", "r²SCAN force constants in VASP, 4 runs (64 atoms): 3,133 to 3,463 s each on 16 vCPUs (AMD EPYC, Intel Xeon).", "the change in the force constants, and the supercell's stability, 8 runs: 2 s each on 4 vCPUs (AMD EPYC, Intel Xeon).", "r²SCAN relaxation in VASP, 14 runs (176 atoms): 1,177 to 2,528 s each on 32 vCPUs (AMD EPYC, Intel Xeon).", "r²SCAN force constants in VASP, 18 runs (176 atoms): 1,895 to 4,665 s each on 32 vCPUs (AMD EPYC, Intel Xeon).", "the T-matrix, and the Boltzmann equation in phono3py: 237 s on 16 vCPUs (AMD EPYC).", "the scattering's phase shifts, for any resonances: 67 s on 16 vCPUs (AMD EPYC).", "HSE06 relaxation in VASP, 2 runs (64 atoms): 1,496 to 1,578 s each on 16 vCPUs (AMD EPYC, Intel Xeon).", "HSE06 force constants in VASP, 16 runs (64 atoms): 1,542 to 3,248 s each on 16 vCPUs (AMD EPYC, Intel Xeon).", "PBEsol relaxation in VASP (64 atoms): 522 s on 16 vCPUs (Intel Xeon).", "PBEsol force constants in VASP (64 atoms): 3,025 s on 16 vCPUs (Intel Xeon)."]}